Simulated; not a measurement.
{"formula": "FeZn2", "space_group": "I4_1/amd", "property": "magnetic moments under pressure", "method": {"name": "r²SCAN, from cells of slightly less and more volume with the shape and atoms relaxed, at 0 K", "program": "dft", "known_error": "In our tests of r²SCAN on three strongly magnetic metals, the net moment's fall with pressure was within 12% of the measured one in two of them, but three times too small in YFe₂, and in 29 crystals whose d ln m/d ln V was 1 or more, another meta-GGA found no magnetic order in half, and typically differed by a factor of two in the rest."}, "notes": ["The remaining notes are on the crystal's structure and ground state.", "r²SCAN puts the magnetic metals Cr, Fe and Co too low in energy beside many of their compounds, so one that has been made can seem unstable, most of all where that element is among its competing phases.", "r²SCAN can give a metal moments that are too large, or that the real one lacks, and can choose the wrong order."], "caution": "The crystal's structure or ground state is in some doubt; see the notes after the results.", "structure": {"origin_choice": 2, "cell": {"a": 3.758, "c": 22.056}, "sites": [["Fe", "8e", 0, 0.25, 0.2902], ["Zn", "8e", 0, 0.25, 0.126], ["Zn", "8e", 0, 0.25, 0.7908]], "relaxed_in": "r²SCAN", "starting_structure": "a calculated one from the Alexandria database"}, "values": {"log_moment_slope_with_log_volume": 0.58, "hydrostatic_bulk_modulus_GPa": 124}, "ground_state": {"method": "r²SCAN", "program": "dft", "energy_above_hull_meV_per_atom": 23, "magnetic_order": "ferromagnetic"}, "notes_on_the_results": {"notes": ["With 2% less and more volume (steps of 0.02 in ln V), and the shape and atoms relaxed, in the same magnetic order, the pressure changes by +2.59 and −2.35 GPa, which is a bulk modulus of 124 GPa. Each 1% of volume changes a by 0.38% and c by 0.24%.", "The integral of the spin density's size, which is 1.05 μB per atom, changes by −1.19% when squeezed and by +1.15% when stretched, so d ln m/d ln V is 0.58. The net moment changes by −0.024 and +0.023 μB per formula unit.", "The remaining notes are on the crystal's structure and ground state.", "Another structure of this formula, one from OQMD in space group Cmcm, lies 15 meV per atom below the crystal."]}, "run_times": {"this_property": ["r²SCAN relaxation in a fixed cell, 7 runs (12 atoms, 675 k-points, spin-polarised): from 11 s to 32 s (both of those: 3 steps) on 16 vCPUs, summing to 2.5 min."]}}